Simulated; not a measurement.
{"formula": "GdFeGeO5", "space_group": "Pbam", "property": "orbital make-up of the electronic states", "method": {"name": "r²SCAN+U (U = 2.5 eV on Fe), with Löwdin's projections of the states", "program": "our DFT code", "known_error": "In our tests on eleven compounds of Cr to Ni, VASP's U, which acts on other orbitals than our DFT code's, gave the d states 1 to 9 points more of the valence edge, in one made the lowest empty state another band's, and moved the d states' centre up by up to 0.4 eV and the anion's p down by up to 0.6 in the five where those were compared, while another choice of orbitals often changes a share by 10 to 60% of itself."}, "notes": ["Our DFT code projects the states on free atoms' orbitals, made orthogonal by Löwdin's method, and our own script averages over energy, so counts and shares are approximate.", "A shell's centre is the mean energy of the middle 80% of its filled states, over all its element's atoms, and its marks are the means around their 10% and 90% points. Its count includes its share of the bonds, so a formally empty shell has one too.", "What a shell has below the lowest energy that is counted, as in the 2s bands of N, O and F, is left out, so its count can be short.", "r²SCAN puts Gd's filled 4f states about 3 eV too high, and its empty ones too low.", "Energies are from the valence-band top, and states are counted down to −12 eV, or −17 for Ge 4s. A shell may have gaps between its marks, so its centre is a mean and needn't be a level. Weight in a distant band can pull a mark far out, and the centre too.", "The U lowers the filled states of the shell that it acts on and raises the empty ones, so these figures depend on its size.", "The shares of the highest filled and the lowest empty state are means over any states that are degenerate with them. Those within 0.3 eV can differ, since a flatter band nearby can outweigh that state.", "The rest of the states lies in shells that aren't named, such as most elements' outer s, or in no orbital, as between the atoms. Most metals' empty p shells aren't projected on, so their neighbours' counts and shares take in part of that weight.", "The d shell of Gd is wide enough to take in part of the neighbours' states, so its weight in the filled states can be too high.", "These states are calculated without spin–orbit coupling, which would split Gd 4f.", "The remaining notes are on the crystal's structure and ground state.", "In our tests on oxides, the gap in r²SCAN with a U missed measured ones by 0.5 eV on average, and was about as often too wide as too narrow.", "r²SCAN+U can choose the wrong magnetic order, or give one to a crystal that really has none."], "caution": "The crystal's structure or ground state is in some doubt; see the notes after the results.", "structure": {"cell": {"a": 7.44, "b": 8.556, "c": 5.762}, "sites": [["Gd", "4g", 0.1424, 0.3249, 0], ["Fe", "4e", 0, 0, 0.2515], ["Ge", "4h", 0.1144, 0.642, 0.5], ["O", "4f", 0, 0.5, 0.2905], ["O", "4g", 0.1712, 0.0524, 0], ["O", "4h", 0.1626, 0.077, 0.5], ["O", "8i", 0.1061, 0.7801, 0.256]], "relaxed_in": "r²SCAN+U (U = 2.5 eV on Fe)", "starting_structure": "a guess, made by putting other elements into another crystal's structure, and relaxing or resizing it with learned potentials"}, "values": {"filled_shells": {"Gd 5d": {"electrons_per_atom": 1.1, "centre_eV": -3.59, "lower_mark_eV": -6.1, "upper_mark_eV": -2.0}, "Gd 4f": {"electrons_per_atom": 7.1, "centre_eV": -3.48, "lower_mark_eV": -3.7, "upper_mark_eV": -2.9}, "Fe 3d": {"electrons_per_atom": 5.6, "centre_eV": -5.88, "lower_mark_eV": -7.4, "upper_mark_eV": -2.0}, "Ge 4s": {"electrons_per_atom": 0.6, "centre_eV": -8.22, "lower_mark_eV": -9.0, "upper_mark_eV": -5.7}, "Ge 4p": {"electrons_per_atom": 0.9, "centre_eV": -5.19, "lower_mark_eV": -6.7, "upper_mark_eV": -3.1}, "O 2p": {"electrons_per_atom": 5.0, "centre_eV": -3.24, "lower_mark_eV": -6.4, "upper_mark_eV": -1.3}}, "shares_within_0.3_eV_of_the_valence_band_top_percent": {"O 2p": 78, "Fe 3d": 19, "Gd 5d": 1, "the rest": 2}, "shares_within_0.3_eV_of_the_conduction_band_bottom_percent": {"Fe 3d": 89, "O 2p": 6, "Gd 5d": 2, "Ge 4s": 1, "Gd 4f": 1, "the rest": 2}, "shares_of_the_highest_filled_state_percent": {"O 2p": 79, "Fe 3d": 19, "Gd 5d": 1, "the rest": 1}, "shares_of_the_lowest_empty_state_percent": {"Fe 3d": 89, "O 2p": 4, "Gd 5d": 3, "Ge 4s": 1, "the rest": 2}}, "ground_state": {"method": "r²SCAN+U", "program": "our DFT code", "energy_above_hull_meV_per_atom": 12, "magnetic_order": "antiferromagnetic"}, "notes_on_the_results": {"notes": ["The remaining notes are on the crystal's structure and ground state.", "In rougher runs, whose k-points may differ, another magnetic order lies only 0.5 meV per Gd or Fe atom above the one that is given, and has a gap in r²SCAN+U that is about 0.6 eV wider."]}, "run_times": {"this_property": ["Our DFT code, r²SCAN+U single point with density of states (32 atoms, 60 k-points, 560-point k-mesh for the density of states, spin-polarised): 16 min on 16 vCPUs (Intel Xeon)."]}}